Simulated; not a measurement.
{"material": "amorphous SiO₂/largely crystalline HfO₂ with an oxide layer of 50% Nd and 50% W", "family": "dipole layers between amorphous silica and largely crystalline hafnia", "design": {"dopant": "W", "codopant": "Nd", "share": 50}, "added_cations_1e14_per_cm2": {"Nd": 3.63, "W": 3.63}, "method": "Learned potentials made this structure. NEP89 quenched the two films, and PET-MAD relaxed them, and then, with every mass set to 25 u, melted the middle of the stack at 5000 K, held it at 3200 K for 4.5 ps, cooled it to 1400 K in 9 ps and then to 100 K, and relaxed it. r²SCAN in our DFT code at 500 eV (PAW, Γ point, dipole correction) then relaxed it for up to 12 steps, towards 0.12 eV/Å. Atoms tagged 0 stayed where the potentials put them, and those tagged 2 moved as one body. The undoped stacks' and crystalline oxides' values were calculated beforehand in our DFT code, with the same PAW files. A threshold shift is the vacuum step of a blank, which is the same stack with a layer of HfO₂, less this stack's. The learned potential is poor for open 4f shells, so it melted La in place of Nd, and only the DFT relaxation tells the two apart. There Nd is trivalent, with its 4f electrons held in the core, so their levels are left out of the gap.", "check_against_measurements": "This method missed its check: for six elements, differences between mean shifts were 0.32 V off, where 0.25 was allowed and predicting no change gives 0.44. That supports a large change's direction, and not its size. The other quantities are unchecked. No measured shift was compared for Nd. No measured shift was compared for W.", "limits": "There is no silicon channel, gate metal or fixed charge, and the layer was put at the interface by hand. The potentials have no explicit long-range electrostatics. PET-MAD's energies favour large dipoles more than r²SCAN's do, so it probably exaggerates differences between layers. The slab's free faces can set its gap. The melt's height is fixed by an assumed volume for each oxide, which the added thickness mostly repeats.", "note": "This is one small glass. Its step scatters from glass to glass by 0.6 to 1.2 V, depending on the layer, so only the mean of many is a prediction. A state's shares are as our DFT code divides it among the atoms, and another division would give other shares.", "caution": "Some of these results are doubtful; see the notes after them.", "zero_of_the_shifts": "The blank only adds HfO₂ to HfO₂, which should shift nothing, yet its vacuum step lies 0.26 ± 0.05 V from that of the stack with no layer, for an unknown cause. So the zero of these shifts is unsure by about that much, and those from the blank were mostly more negative than the measured ones.", "threshold_shift_of_all_cells_V": {"mean": -0.322, "standard_error": 0.081, "cells": 128, "mean_from_the_stack_with_no_layer": -0.058}, "r2SCAN": {"vacuum_step_hafnia_less_silica_eV": -1.312, "slab_gap_eV": 3.336, "highest_filled_state_shares": {"O": 0.94, "Si": 0.0, "Hf": 0.05, "Nd": 0.01, "W": 0.0}, "lowest_empty_state_shares": {"O": 0.4, "Si": 0.01, "Hf": 0.02, "Nd": 0.03, "W": 0.55}, "threshold_shift_V": -0.464, "largest_force_left_eV_per_angstrom": 0.12, "dopants": {"Nd": {"effective_coordination_number": 6.3, "oxygen_bond_angstrom": 2.42, "share_of_its_oxygens_on_Si": 0.43, "share_of_its_oxygens_on_Hf": 0.38}, "W": {"effective_coordination_number": 4.72, "oxygen_bond_angstrom": 1.845, "share_of_its_oxygens_on_Si": 0.25, "share_of_its_oxygens_on_Hf": 0.45}}, "Si_O_Si_bridges": 42, "oxygens_on_one_Si": 12, "O_O_bonds": 0}, "structure_from_the_learned_potentials": {"cell_angstrom": [10.5, 10.5, 31.0], "elements": "O O Si O Si Si Si O O O O Si O O O O O O O Si O Si O Si O Si Si O O Si O Si O O O O O Si O O Si O Si Si O O Si O O O O Si Si O O O Si O Si O O O O O O O O Si O Si Si O O O O O Hf O O Hf Hf Hf O O Hf O O O O O Hf O O Hf Hf Hf Hf O O O O O Hf O Hf O O O Hf O O O O O O O Hf Hf Hf Hf Hf O Hf Hf O O O O O O Hf O O Hf O O O Hf O O Hf O O O O O O O Nd W Nd O O O W O O O Nd Nd O O O W W O O O O O", "tags": "10101110010010010110101010010010010000111011101000000100111001110110001011212111111121122221121212111121122121122222111111212111111121111221111111111111111111111111111111", "positions_angstrom": [[3.617, 1.205, 10.244], [4.858, 1.587, 7.91], [4.94, 6.833, 9.794], [4.294, 5.002, 6.988], [9.817, 1.267, 11.206], [6.108, 3.15, 12.024], [5.845, 3.959, 17.003], [9.667, 4.363, 6.392], [8.791, 8.791, 8.536], [0.824, 1.828, 11.175], [9.619, 6.216, 8.056], [8.195, 3.984, 7.013], [4.065, 5.981, 10.872], [8.882, 0.385, 5.441], [7.023, 5.058, 6.657], [8.804, 2.495, 11.0], [2.601, 3.229, 6.176], [2.903, 1.751, 12.725], [6.645, 3.725, 10.602], [2.325, 1.642, 6.277], [0.501, 2.912, 13.537], [7.65, 1.052, 6.287], [4.17, 9.973, 12.357], [9.894, 7.629, 8.792], [5.605, 7.74, 12.988], [5.708, 5.776, 7.245], [1.197, 8.036, 6.516], [10.173, 6.519, 12.783], [0.794, 8.129, 8.114], [0.125, 5.529, 6.962], [5.852, 8.023, 10.463], [8.999, 10.402, 8.541], [2.305, 1.253, 7.88], [7.263, 3.269, 20.965], [0.942, 1.291, 5.534], [7.701, 0.554, 7.839], [5.988, 5.991, 8.832], [3.509, 1.893, 8.787], [7.438, 9.49, 12.299], [7.763, 6.919, 11.878], [3.529, 5.021, 12.106], [0.524, 9.231, 5.664], [6.68, 8.127, 11.848], [4.024, 1.012, 11.813], [9.5, 0.54, 12.642], [8.339, 3.732, 8.61], [1.583, 2.688, 12.382], [3.242, 3.494, 8.796], [4.696, 9.592, 7.353], [5.389, 7.23, 6.583], [7.774, 2.646, 6.234], [4.857, 0.524, 6.652], [4.173, 8.086, 7.261], [9.068, 5.004, 10.807], [3.883, 7.493, 8.754], [3.593, 0.827, 5.668], [8.218, 3.77, 10.209], [3.391, 5.756, 13.515], [9.267, 6.455, 11.453], [1.544, 5.079, 7.622], [6.196, 0.616, 5.753], [9.221, 8.634, 14.103], [4.862, 4.107, 12.44], [9.982, 7.424, 10.385], [0.556, 6.672, 5.895], [9.411, 0.238, 10.05], [2.26, 4.069, 11.752], [10.387, 0.167, 6.021], [2.803, 8.039, 6.4], [2.924, 4.26, 7.391], [8.53, 9.975, 13.44], [10.269, 0.291, 7.631], [5.012, 2.779, 22.109], [8.45, 1.243, 22.722], [6.035, 4.535, 23.735], [4.881, 6.988, 18.447], [1.76, 6.282, 24.712], [5.002, 6.291, 22.268], [8.87, 5.291, 18.738], [1.836, 5.98, 20.686], [6.816, 6.563, 18.756], [10.333, 6.755, 18.398], [8.341, 5.898, 14.737], [8.36, 7.98, 22.792], [9.445, 1.033, 24.49], [7.641, 9.959, 21.208], [0.671, 1.097, 21.686], [6.033, 1.035, 23.743], [8.231, 2.783, 24.837], [3.09, 8.033, 24.674], [6.923, 6.287, 23.117], [2.804, 3.554, 15.978], [4.872, 5.051, 16.307], [1.76, 9.779, 24.716], [3.927, 7.965, 22.794], [6.924, 2.784, 23.118], [1.742, 2.554, 20.766], [8.229, 6.277, 24.832], [9.102, 2.322, 16.907], [10.186, 9.407, 20.992], [5.998, 9.748, 17.853], [10.237, 6.609, 20.562], [9.447, 4.533, 24.477], [7.648, 6.136, 20.986], [5.408, 3.04, 20.023], [3.086, 1.031, 24.663], [0.009, 2.775, 23.774], [7.014, 3.785, 15.936], [6.924, 9.785, 23.12], [8.522, 4.514, 22.728], [2.537, 6.184, 22.86], [8.229, 9.779, 24.843], [0.008, 6.28, 23.776], [0.007, 9.779, 23.785], [6.033, 8.035, 23.744], [0.72, 4.528, 25.55], [4.006, 4.569, 22.856], [3.985, 1.005, 22.846], [5.384, 9.8, 19.787], [9.075, 4.582, 20.648], [1.936, 9.652, 17.747], [2.898, 0.794, 16.761], [9.445, 8.033, 24.486], [8.577, 8.099, 20.762], [3.088, 4.535, 24.662], [3.456, 9.634, 19.164], [9.917, 2.521, 19.82], [2.568, 9.774, 22.858], [0.525, 5.605, 15.058], [3.292, 4.514, 20.919], [4.934, 8.257, 16.979], [5.007, 9.724, 22.052], [0.72, 1.033, 25.559], [9.322, 0.739, 20.911], [6.487, 8.102, 20.106], [1.572, 5.802, 18.701], [8.61, 7.908, 18.743], [1.759, 2.78, 24.71], [0.719, 8.027, 25.557], [3.139, 0.968, 21.047], [1.765, 9.821, 20.797], [2.634, 7.914, 21.096], [6.879, 7.406, 16.868], [2.576, 2.782, 22.82], [2.485, 8.431, 14.022], [0.166, 0.121, 16.95], [1.236, 0.665, 19.251], [2.856, 8.204, 16.793], [8.887, 2.681, 14.556], [4.168, 8.797, 13.884], [5.996, 5.483, 14.32], [3.267, 2.774, 19.178], [0.871, 8.48, 18.884], [5.812, 1.22, 19.803], [3.035, 2.457, 17.322], [0.639, 4.302, 21.131], [5.522, 1.648, 11.969], [8.901, 0.399, 18.873], [8.258, 9.434, 16.905], [2.732, 5.993, 15.784], [4.688, 7.354, 15.144], [9.994, 7.543, 16.405], [8.045, 0.325, 14.724], [10.192, 1.56, 18.054], [9.802, 6.816, 14.642], [1.15, 2.708, 17.728], [4.959, 2.611, 17.342], [7.174, 3.438, 13.187], [4.657, 9.864, 15.178], [6.169, 4.442, 18.583]]}, "structure_after_r2SCAN": {"cell_angstrom": [10.5, 10.5, 31.0], "elements": "O O Si O Si Si Si O O O O Si O O O O O O O Si O Si O Si O Si Si O O Si O Si O O O O O Si O O Si O Si Si O O Si O O O O Si Si O O O Si O Si O O O O O O O O Si O Si Si O O O O O Hf O O Hf Hf Hf O O Hf O O O O O Hf O O Hf Hf Hf Hf O O O O O Hf O Hf O O O Hf O O O O O O O Hf Hf Hf Hf Hf O Hf Hf O O O O O O Hf O O Hf O O O Hf O O Hf O O O O O O O Nd W Nd O O O W O O O Nd Nd O O O W W O O O O O", "tags": "10101110010010010110101010010010010000111011101000000100111001110110001011212111111121122221121212111121122121122222111111212111111121111221111111111111111111111111111111", "positions_angstrom": [[3.597, 1.249, 10.25], [4.858, 1.587, 7.91], [4.958, 6.864, 9.787], [4.294, 5.002, 6.988], [9.788, 1.378, 11.156], [6.06, 3.307, 12.035], [5.792, 4.177, 16.908], [9.667, 4.363, 6.392], [8.791, 8.791, 8.536], [0.767, 2.012, 11.124], [9.619, 6.216, 8.056], [8.195, 3.984, 7.013], [4.07, 6.054, 10.874], [8.882, 0.385, 5.441], [7.023, 5.058, 6.657], [8.693, 2.531, 10.967], [2.601, 3.229, 6.176], [2.822, 1.858, 12.707], [6.569, 3.831, 10.58], [2.325, 1.642, 6.277], [0.416, 3.044, 13.509], [7.65, 1.052, 6.287], [4.154, 10.088, 12.297], [9.894, 7.629, 8.792], [5.604, 7.858, 12.958], [5.708, 5.776, 7.245], [1.197, 8.036, 6.516], [10.13, 6.513, 12.808], [0.794, 8.129, 8.114], [0.125, 5.529, 6.962], [5.868, 8.076, 10.414], [8.999, 10.402, 8.541], [2.305, 1.253, 7.88], [7.136, 3.609, 20.882], [0.942, 1.291, 5.534], [7.701, 0.554, 7.839], [5.988, 5.991, 8.832], [3.509, 1.893, 8.787], [7.415, 9.611, 12.22], [7.754, 7.012, 11.865], [3.503, 5.164, 12.139], [0.524, 9.231, 5.664], [6.675, 8.222, 11.809], [3.977, 1.136, 11.824], [9.481, 0.689, 12.609], [8.339, 3.732, 8.61], [1.517, 2.826, 12.373], [3.242, 3.494, 8.796], [4.696, 9.592, 7.353], [5.389, 7.23, 6.583], [7.774, 2.646, 6.234], [4.857, 0.524, 6.652], [4.173, 8.086, 7.261], [9.01, 5.051, 10.802], [3.883, 7.493, 8.754], [3.593, 0.827, 5.668], [8.148, 3.833, 10.199], [3.385, 5.972, 13.504], [9.248, 6.494, 11.463], [1.544, 5.079, 7.622], [6.196, 0.616, 5.753], [9.289, 8.783, 13.91], [4.843, 4.272, 12.517], [9.991, 7.434, 10.386], [0.556, 6.672, 5.895], [9.43, 0.29, 10.034], [2.238, 4.208, 11.794], [10.387, 0.167, 6.021], [2.803, 8.039, 6.4], [2.924, 4.26, 7.391], [8.511, 10.098, 13.352], [10.269, 0.291, 7.631], [4.879, 3.127, 22.001], [8.319, 1.58, 22.607], [5.907, 4.885, 23.616], [4.794, 7.26, 18.311], [1.632, 6.631, 24.593], [4.88, 6.644, 22.159], [8.786, 5.614, 18.625], [1.733, 6.332, 20.549], [6.726, 6.871, 18.665], [10.236, 7.081, 18.27], [8.268, 6.136, 14.765], [8.218, 8.327, 22.681], [9.317, 1.383, 24.371], [7.5, 10.299, 21.088], [0.532, 1.455, 21.557], [5.905, 1.385, 23.624], [8.103, 3.132, 24.718], [2.962, 8.383, 24.554], [6.795, 6.637, 22.998], [2.724, 3.895, 15.928], [4.852, 5.287, 16.206], [1.632, 10.129, 24.597], [3.797, 8.314, 22.682], [6.796, 3.134, 22.998], [1.65, 2.888, 20.67], [8.101, 6.627, 24.713], [9.04, 2.58, 16.753], [10.063, 9.747, 20.894], [5.952, 10.085, 17.783], [10.141, 6.94, 20.449], [9.319, 4.883, 24.358], [7.541, 6.461, 20.852], [5.282, 3.38, 19.912], [2.958, 1.381, 24.544], [-0.12, 3.125, 23.655], [6.936, 3.942, 15.828], [6.795, 10.135, 23.001], [8.414, 4.872, 22.606], [2.413, 6.537, 22.746], [8.101, 10.129, 24.724], [-0.12, 6.63, 23.657], [-0.121, 10.129, 23.666], [5.905, 8.385, 23.625], [0.592, 4.878, 25.431], [3.886, 4.92, 22.745], [3.86, 1.349, 22.731], [5.3, 10.143, 19.697], [8.976, 4.894, 20.521], [1.866, 9.935, 17.624], [2.773, 1.112, 16.638], [9.317, 8.383, 24.367], [8.479, 8.424, 20.656], [2.96, 4.885, 24.543], [3.39, 9.963, 19.023], [9.731, 2.841, 19.686], [2.434, 10.112, 22.747], [0.524, 5.953, 15.197], [3.2, 4.882, 20.804], [4.886, 8.589, 16.9], [4.884, 10.071, 21.942], [0.592, 1.383, 25.44], [9.183, 1.082, 20.795], [6.381, 8.422, 19.996], [1.49, 6.153, 18.572], [8.53, 8.227, 18.662], [1.631, 3.13, 24.591], [0.591, 8.377, 25.438], [3.014, 1.288, 20.937], [1.621, 10.143, 20.677], [2.534, 8.258, 20.972], [6.813, 7.766, 16.803], [2.449, 3.132, 22.701], [2.458, 8.591, 13.972], [0.074, 0.407, 16.85], [1.127, 0.982, 19.137], [2.787, 8.481, 16.707], [8.802, 2.733, 14.45], [4.144, 8.941, 13.828], [5.982, 5.654, 14.269], [3.156, 3.106, 19.094], [0.791, 8.808, 18.798], [5.699, 1.566, 19.744], [2.929, 2.763, 17.238], [0.538, 4.629, 20.987], [5.451, 1.814, 12.009], [8.804, 0.687, 18.759], [8.18, 9.751, 16.89], [2.763, 6.287, 15.74], [4.68, 7.564, 15.116], [9.815, 7.915, 16.336], [8.005, 0.422, 14.651], [10.114, 1.855, 17.947], [9.744, 7.034, 14.627], [1.045, 3.03, 17.653], [4.86, 2.873, 17.291], [7.173, 3.636, 13.136], [4.602, 10.081, 15.079], [6.112, 4.722, 18.466]]}, "notes_on_the_results": {"known_limit": "Where our DFT code holds a lanthanide's 4f shell in the core, it uses pslibrary's PAW files with an added f projector. That projector was set by agreement with VASP, so a repeat in VASP isn't wholly independent. "}, "run_times": ["melt and quench of 2 cells with the learned potential PET-MAD, 64 runs (170 atoms): 2,180 to 5,684 s each on 4 vCPUs (AMD EPYC, Intel Xeon).", "r²SCAN relaxation in our DFT code, 128 runs (170 atoms): 143 to 1,262 s each on 16 vCPUs (AMD EPYC, Intel Xeon).", "HSE06 single point in our DFT code, 4 runs (170 atoms): 430 to 771 s each on 16 vCPUs (AMD EPYC, Intel Xeon)."]}